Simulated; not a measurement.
{"series": "Ions by the loss of NH2 from SiF₄₋ₙ(NH2)ₙ, in the gas", "what_changes": "the number of F ligands that NH2 replaces, n", "about": "These values are gathered from the members' own records, and the series may have further members that aren't given here. A pair of members is compared in the methods that have both. The methods disagree on it if two put it in opposite orders, each by more than any stated margin, and it's otherwise too close to tell if one is within that margin. Signs are counted likewise. A percentage is null where the mean size is within the margin. Agreement between methods doesn't show that they're right.", "quantities": [{"quantity": "the threshold at 0 K of dissociative attachment, with the electron on what is lost, in eV", "methods_and_checks": ["A threshold is the least energy that an electron has to bring for the parts at rest, with no barrier or resonance calculated, and a negative one means that the step gives out energy. Single points in PySCF, in a triple-zeta basis with diffuse functions (quadruple zeta for CCSD(T)), on ωB97X-D3(BJ) structures, with a shared spin–orbit shift and, unless the value is vertical, zero-point energy. A member may never have been made. Each ion has the lowest form that any start reached. Other isomers weren't searched for, and may lie lower. Thresholds of attachment aren't checked against measurements."], "members": [{"member": "e⁻ + SiF3(NH2) → SiF3 + NH2⁻", "ωB97M-V": 4.48, "PBE0-D3(BJ)": 4.36, "r²SCAN-D4": 4.26, "B2GP-PLYP-D3(BJ)": 4.38, "CCSD(T)": 4.39}, {"member": "e⁻ + SiF2(NH2)2 → SiF2(NH2) + NH2⁻", "ωB97M-V": 4.43, "PBE0-D3(BJ)": 4.29, "r²SCAN-D4": 4.19, "B2GP-PLYP-D3(BJ)": 4.33, "CCSD(T)": 4.34}, {"member": "e⁻ + SiF(NH2)3 → SiF(NH2)2 + NH2⁻", "ωB97M-V": 4.3, "PBE0-D3(BJ)": 4.15, "r²SCAN-D4": 4.05, "B2GP-PLYP-D3(BJ)": 4.19, "CCSD(T)": 4.2}, {"member": "e⁻ + Si(NH2)4 → Si(NH2)3 + NH2⁻", "ωB97M-V": 4.25, "PBE0-D3(BJ)": 4.1, "r²SCAN-D4": 4.0, "B2GP-PLYP-D3(BJ)": 4.15, "CCSD(T)": 4.16}], "agreement": {"margin": 0.05, "all methods": {"on_each_member's_sign": {"agree": 4, "disagree": 0}, "on_each_pair's_order": {"agree": 4, "disagree": 0, "too_close_to_tell": 2}}, "PBE0-D3(BJ) against ωB97M-V": {"on_each_member's_sign": {"agree": 4, "disagree": 0}, "on_each_pair's_order": {"agree": 4, "disagree": 0, "too_close_to_tell": 2}, "mean_difference": -0.14, "mean_absolute_difference_as_percent_of_the_mean_size": 3.2, "mean_absolute_difference_in_changes_between_members_as_percent_of_their_mean_size": 12.2}, "r²SCAN-D4 against ωB97M-V": {"on_each_member's_sign": {"agree": 4, "disagree": 0}, "on_each_pair's_order": {"agree": 4, "disagree": 0, "too_close_to_tell": 2}, "mean_difference": -0.24, "mean_absolute_difference_as_percent_of_the_mean_size": 5.5, "mean_absolute_difference_in_changes_between_members_as_percent_of_their_mean_size": 12.2}, "B2GP-PLYP-D3(BJ) against ωB97M-V": {"on_each_member's_sign": {"agree": 4, "disagree": 0}, "on_each_pair's_order": {"agree": 4, "disagree": 0, "too_close_to_tell": 2}, "mean_difference": -0.102, "mean_absolute_difference_as_percent_of_the_mean_size": 2.3, "mean_absolute_difference_in_changes_between_members_as_percent_of_their_mean_size": 3.7}, "CCSD(T) against ωB97M-V": {"on_each_member's_sign": {"agree": 4, "disagree": 0}, "on_each_pair's_order": {"agree": 4, "disagree": 0, "too_close_to_tell": 2}, "mean_difference": -0.0925, "mean_absolute_difference_as_percent_of_the_mean_size": 2.1, "mean_absolute_difference_in_changes_between_members_as_percent_of_their_mean_size": 3.7}}}, {"quantity": "the threshold at 0 K of dissociative ionisation, in eV", "methods_and_checks": ["A threshold is the least energy that an electron has to bring for the parts at rest, with no barrier or resonance calculated, and a negative one means that the step gives out energy. Single points in PySCF, in a triple-zeta basis with diffuse functions (quadruple zeta for CCSD(T)), on ωB97X-D3(BJ) structures, with a shared spin–orbit shift and, unless the value is vertical, zero-point energy. A member may never have been made. Each ion has the lowest form that any start reached. Other isomers weren't searched for, and may lie lower. The check that follows covers only the members that are marked as within it. On 16 measured thresholds of dissociative ionisation (of halomethanes, three hydrides and three carbonyls), ωB97M-V is off by a mean of 0.25 eV (2.1%), which passes the limit of 3% that was set beforehand, as do its trends."], "members": [{"member": "e⁻ + SiF3(NH2) → SiF3⁺ + NH2 + 2 e⁻", "ωB97M-V": 14.15, "PBE0-D3(BJ)": 14.14, "r²SCAN-D4": 14.04, "B2GP-PLYP-D3(BJ)": 14.13, "CCSD(T)": 14.19}, {"member": "e⁻ + SiF2(NH2)2 → SiF2(NH2)⁺ + NH2 + 2 e⁻", "ωB97M-V": 12.53, "PBE0-D3(BJ)": 12.49, "r²SCAN-D4": 12.4, "B2GP-PLYP-D3(BJ)": 12.5, "CCSD(T)": 12.58}, {"member": "e⁻ + SiF(NH2)3 → SiF(NH2)2⁺ + NH2 + 2 e⁻", "ωB97M-V": 11.18, "PBE0-D3(BJ)": 11.11, "r²SCAN-D4": 11.03, "B2GP-PLYP-D3(BJ)": 11.13, "CCSD(T)": 11.24}, {"member": "e⁻ + Si(NH2)4 → Si(NH2)3⁺ + NH2 + 2 e⁻", "ωB97M-V": 10.15, "PBE0-D3(BJ)": 10.06, "r²SCAN-D4": 10.0, "B2GP-PLYP-D3(BJ)": 10.1, "CCSD(T)": 10.23}], "agreement": {"margin": 0.05, "all methods": {"on_each_member's_sign": {"agree": 4, "disagree": 0}, "on_each_pair's_order": {"agree": 6, "disagree": 0}}, "PBE0-D3(BJ) against ωB97M-V": {"on_each_member's_sign": {"agree": 4, "disagree": 0}, "on_each_pair's_order": {"agree": 6, "disagree": 0}, "mean_difference": -0.0525, "mean_absolute_difference_as_percent_of_the_mean_size": 0.4, "mean_absolute_difference_in_changes_between_members_as_percent_of_their_mean_size": 2.0}, "r²SCAN-D4 against ωB97M-V": {"on_each_member's_sign": {"agree": 4, "disagree": 0}, "on_each_pair's_order": {"agree": 6, "disagree": 0}, "mean_difference": -0.135, "mean_absolute_difference_as_percent_of_the_mean_size": 1.1, "mean_absolute_difference_in_changes_between_members_as_percent_of_their_mean_size": 1.0}, "B2GP-PLYP-D3(BJ) against ωB97M-V": {"on_each_member's_sign": {"agree": 4, "disagree": 0}, "on_each_pair's_order": {"agree": 6, "disagree": 0}, "mean_difference": -0.0375, "mean_absolute_difference_as_percent_of_the_mean_size": 0.3, "mean_absolute_difference_in_changes_between_members_as_percent_of_their_mean_size": 0.8}, "CCSD(T) against ωB97M-V": {"on_each_member's_sign": {"agree": 4, "disagree": 0}, "on_each_pair's_order": {"agree": 6, "disagree": 0}, "mean_difference": 0.0575, "mean_absolute_difference_as_percent_of_the_mean_size": 0.5, "mean_absolute_difference_in_changes_between_members_as_percent_of_their_mean_size": 1.0}}}, {"quantity": "the threshold at 0 K of dissociative attachment, with the electron on what remains, in eV", "methods_and_checks": ["A threshold is the least energy that an electron has to bring for the parts at rest, with no barrier or resonance calculated, and a negative one means that the step gives out energy. Single points in PySCF, in a triple-zeta basis with diffuse functions (quadruple zeta for CCSD(T)), on ωB97X-D3(BJ) structures, with a shared spin–orbit shift and, unless the value is vertical, zero-point energy. A member may never have been made. Each ion has the lowest form that any start reached. Other isomers weren't searched for, and may lie lower. Thresholds of attachment aren't checked against measurements."], "members": [{"member": "e⁻ + SiF3(NH2) → SiF3⁻ + NH2", "ωB97M-V": 2.61, "PBE0-D3(BJ)": 2.61, "r²SCAN-D4": 2.64, "B2GP-PLYP-D3(BJ)": 2.72, "CCSD(T)": 2.73}, {"member": "e⁻ + SiF2(NH2)2 → SiF2(NH2)⁻ + NH2", "ωB97M-V": 3.28, "PBE0-D3(BJ)": 3.26, "r²SCAN-D4": 3.26, "B2GP-PLYP-D3(BJ)": 3.36, "CCSD(T)": 3.35}, {"member": "e⁻ + SiF(NH2)3 → SiF(NH2)2⁻ + NH2", "ωB97M-V": 3.73, "PBE0-D3(BJ)": 3.7, "r²SCAN-D4": 3.68, "B2GP-PLYP-D3(BJ)": 3.8, "CCSD(T)": 3.77}, {"member": "e⁻ + Si(NH2)4 → Si(NH2)3⁻ + NH2", "ωB97M-V": 4.11, "PBE0-D3(BJ)": 4.04, "r²SCAN-D4": 3.98, "B2GP-PLYP-D3(BJ)": 4.13, "CCSD(T)": 4.08}], "agreement": {"margin": 0.05, "all methods": {"on_each_member's_sign": {"agree": 4, "disagree": 0}, "on_each_pair's_order": {"agree": 6, "disagree": 0}}, "PBE0-D3(BJ) against ωB97M-V": {"on_each_member's_sign": {"agree": 4, "disagree": 0}, "on_each_pair's_order": {"agree": 6, "disagree": 0}, "mean_difference": -0.03, "mean_absolute_difference_as_percent_of_the_mean_size": 0.9, "mean_absolute_difference_in_changes_between_members_as_percent_of_their_mean_size": 4.4}, "r²SCAN-D4 against ωB97M-V": {"on_each_member's_sign": {"agree": 4, "disagree": 0}, "on_each_pair's_order": {"agree": 6, "disagree": 0}, "mean_difference": -0.0425, "mean_absolute_difference_as_percent_of_the_mean_size": 1.7, "mean_absolute_difference_in_changes_between_members_as_percent_of_their_mean_size": 10.3}, "B2GP-PLYP-D3(BJ) against ωB97M-V": {"on_each_member's_sign": {"agree": 4, "disagree": 0}, "on_each_pair's_order": {"agree": 6, "disagree": 0}, "mean_difference": 0.07, "mean_absolute_difference_as_percent_of_the_mean_size": 2.0, "mean_absolute_difference_in_changes_between_members_as_percent_of_their_mean_size": 5.7}, "CCSD(T) against ωB97M-V": {"on_each_member's_sign": {"agree": 4, "disagree": 0}, "on_each_pair's_order": {"agree": 6, "disagree": 0}, "mean_difference": 0.05, "mean_absolute_difference_as_percent_of_the_mean_size": 1.9, "mean_absolute_difference_in_changes_between_members_as_percent_of_their_mean_size": 9.7}}}]}